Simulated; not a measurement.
{"subject": "A step of wet etching: the Si–Si bond of SiH(SiH₃)₂–SiH₃, attacked in water by HF, with no further water molecules", "context": "The cluster is a free molecule that stands for one site of silicon, with no lattice to hold it. The etchant is met in dilute HF. Clusters and etchants are crossed systematically, so this needn't be a workable etch, and one step's rate isn't a film's etch rate.", "cluster_smiles": "[SiH3][SiH:1]([SiH3])[SiH3:2]", "etchant_smiles": "[FH:3]", "numbered_atoms": "1 is the centre, 2 leaves it, and 3 or an atom like it attacks. Protons on N, O, S and halogens are free to move, so the names are of the starting forms.", "total_charge": 0, "method": {"search": "A learned potential (OrbMol-v2), with a correction for the solvent that we fitted to DFT, searched at random for the complexes, intermediates and saddles, with protons passing directly or by way of the other molecules. It kept only paths on which the named etchant breaks the named bond, though a water may bind the centre too, and which leave the cluster's other bonds whole. So an attack by another of the molecules, on another bond or on a capping group may be faster. Most of that search ran on a quicker network that we taught to copy the potential, which then refined the lowest. All structures are closed shells, so no path by way of radicals, or of the solid's own electrons and holes, was searched.", "structures_and_vibrations": "B3LYP-D4 in PySCF, in a C-PCM continuum of water with SMD's radii (but at least 2 Å for metals), then converged the lowest candidates, followed each saddle downhill to both its ends by relaxations in short steps, and gave the vibrations, by differences of its forces. Its basis is def2-SVP on H to F, and def2-TZVP on heavier atoms without the main groups' f functions, with diffuse functions on N, chalcogens and halogens. Every structure, vibration and energy here is from DFT or beyond. ", "energies": "Final energies are single points by PySCF, in the def2-TZVPD basis with density fitting, in SMD's continuum of water at 25 °C, with SMD18's radii for Br and I and at least 2 Å for each metal. Elements past Kr have def2's scalar-relativistic core potentials, and there is no other relativity, no spin–orbit coupling and no counterpoise correction. The second continuum is C-PCM, with 1.2 times the van der Waals radii (1.32 Å for H, and at least 2.4 Å for metals) and no surface tensions. The values in a vacuum are on the same structures. There most ions with two or more negative charges don't bind their last electrons, which only the basis holds in. CCSD(T) is a composite estimate of its basis limit in a vacuum, with ωB97M-V's solvation energy added: Hartree–Fock in quadruple zeta, MP2's correlation extrapolated from triple and quadruple zeta (both by PySCF), and Psi4's DLPNO-CCSD(T) less its local MP2 in triple zeta, with its normal cut-offs, but for a tight one on pairs and looser ones on triples. The bases are jun-cc-pV(n+d)Z for H, B to F and Al to Cl, cc-pwCVnZ for the d block, and aug-cc-pwCVnZ less its highest diffuse shell for the heavier p block, with core potentials from Cu on. The d block's outer cores and the heavier p block's d shells are correlated, and other cores are frozen. On 14 small reactions of ours, the local approximation was 0.014 eV (0.6% of their mean size) from canonical CCSD(T) on average, and at most 0.04 eV (3%), and bound every complex a little too weakly.", "charges_and_bond_orders": "Charges, Wiberg's bond orders (both in intrinsic atomic orbitals) and frontier levels are ωB97M-V's in SMD. Atoms are numbered by their lines in that point's own structure, and angles are in degrees.", "free_energies": "A free energy adds to each method's energy the zero-point and thermal terms of a rigid rotor and harmonic oscillator, with Grimme's free-rotor entropy for soft modes, at 1 mol/L. Each state is the lowest arrangement that was found for it, with no symmetry number or entropy of conformers, so values are for one bond. Changes of conformer and of hydrogen bonds, the moves of protons away from an intermediate's centre or within the reactants' and products' complexes, and a metal's uptake of water are all taken to be fast.", "barriers_and_rates": "The barrier is the largest rise in free energy along the path, from the separate reactants, their complex, or any intermediate that is reached before that rise's top. B3LYP-D4, with estimated thermal terms, judges which minima off the path are so reached. But where such a minimum seemed deep enough to raise the barrier, and its way in lay within about 30 kJ/mol of that top, ωB97M-V at 25 °C settles it for all methods. Every method's barrier is along the path that is lowest by ωB97M-V, which needn't be its own lowest. Rates are Eyring's, with no tunnelling or recrossing. The continuum is that of pure water at 25 °C at every temperature, which is a rough stand-in for a hot or concentrated bath, and its own entropy is counted in the energy. Bringing molecules together costs a gas's entropy here, so a barrier from the separate reactants probably grows too fast with temperature, by roughly 15 kJ/mol in 100 K, and these rates give no reliable activation energy."}, "known_errors": "These calculations missed their check against measurements, in every method. On 31 measured rates of molecules in water, ωB97M-V's barriers are 13 kJ/mol (17%) off on average, which is over a hundredfold in rate. It orders 49 of 53 clearly different pairs of molecules' rates rightly, but its differences are about as far off as the measured ones are large. Against 19 etch rates of Si, Ge and their compounds, each taken as one site's barrier, it's 27 kJ/mol (30%) off, and orders only 16 of 21 clear pairs rightly, so it doesn't predict selectivities. Its 22 activation energies are 30 kJ/mol (51%) too low on average. No molecule tested an oxidation, fluoride's attack on Si, or any bond of Si or Ge but Si–O, and nothing tested HfO₂, ZrO₂, a low-k film or any III–V compound but AlN. For Si–Si and Si–H bonds, ωB97M-V's barriers are 4 kJ/mol (5%) off on average against five etch rates of silicon, in baths with no oxidant. In our own tests, three new searches in place of the one, with an earlier and less thorough way of following them up, moved 102 barriers by 4 kJ/mol (6%) on average, 13 of them by over 10, and by at most 26. Converging and vibrating the structures again in a triple-zeta basis on every atom moved 21 smaller cases' barriers by 1.2 kJ/mol (1.4%) on average, and by at most 4. The forces leave out the grid's response. Adding it, on a finer grid, moved 34 structures' free energies by 0.3 kJ/mol on average (0.4% of a typical barrier), and by at most 3.", "separate_reactants": {"about": "The zero of every level is the cluster alone at 1 mol/L, and the etchant together with its waters at 1 mol/L, each in the continuum.", "cluster": {"centre": "Si2", "centre's_charge": -0.0, "centre's_neighbours": [{"atoms": "Si2–Si4", "group": "SiH₃, which leaves", "length_ang": 2.346, "bond_order": 1.0, "charge": 0.41}, {"atoms": "Si2–Si1", "group": "SiH₃", "length_ang": 2.346, "bond_order": 1.0, "charge": 0.41, "angle_from_the_leaving_atom": 110}, {"atoms": "Si2–Si3", "group": "SiH₃", "length_ang": 2.346, "bond_order": 1.0, "charge": 0.41, "angle_from_the_leaving_atom": 110}, {"atoms": "Si2–H8", "group": "H", "length_ang": 1.491, "bond_order": 0.96, "charge": -0.09, "angle_from_the_leaving_atom": 109}], "highest_filled_eV": -9.767, "lowest_empty_eV": 1.078}, "etchant_with_its_waters": {"molecules": "HF", "highest_filled_eV": -14.328}}, "mechanism": "direct: no adduct of the new group was found to lie on the path", "lowest_path_found": [{"point": "the reactants' complex", "molecules": "Si₄H₁₀ + HF", "free_energy_at_25_C_kJ_per_mol": {"ωB97M-V": 17.9, "PBE0-D3(BJ)": 16.5, "r²SCAN-D4": 17.8, "LC-ωPBE-D3(BJ)": 17.7, "CCSD(T)": 18.8, "ωB97M-V in C-PCM": 23.7}, "energy_without_thermal_terms_by_ωB97M-V_kJ_per_mol": -8.4, "centre": "Si2", "centre's_charge": 0.0, "centre's_neighbours": [{"atoms": "Si2–Si4", "group": "SiH₃, which leaves", "length_ang": 2.346, "bond_order": 1.0, "charge": 0.41}, {"atoms": "Si2–Si1", "group": "SiH₃", "length_ang": 2.346, "bond_order": 1.0, "charge": 0.41, "angle_from_the_leaving_atom": 109}, {"atoms": "Si2–Si3", "group": "SiH₃", "length_ang": 2.346, "bond_order": 1.0, "charge": 0.41, "angle_from_the_leaving_atom": 109}, {"atoms": "Si2–H9", "group": "H", "length_ang": 1.49, "bond_order": 0.96, "charge": -0.09, "angle_from_the_leaving_atom": 110}]}, {"point": "saddle 1", "what": "Between the two ends of its descents, Si2–F5 forms, Si2–Si4 breaks and H16 moves from F5 to Si4.", "unstable_mode_per_cm": "924i", "that_mode_mostly_changes": ["F5–H16", "Si4–H16"], "free_energy_at_25_C_kJ_per_mol": {"ωB97M-V": 187.6, "PBE0-D3(BJ)": 190.3, "r²SCAN-D4": 176.2, "LC-ωPBE-D3(BJ)": 192.4, "CCSD(T)": 202.8, "ωB97M-V in C-PCM": 191.3}, "energy_without_thermal_terms_by_ωB97M-V_kJ_per_mol": 160.3, "centre": "Si2", "centre's_charge": 0.29, "centre's_neighbours": [{"atoms": "Si2–Si4", "group": "SiH₃, which leaves", "length_ang": 2.632, "bond_order": 0.4, "charge": 0.63}, {"atoms": "Si2–Si1", "group": "SiH₃", "length_ang": 2.341, "bond_order": 0.98, "charge": 0.46, "angle_from_the_leaving_atom": 114}, {"atoms": "Si2–Si3", "group": "SiH₃", "length_ang": 2.341, "bond_order": 0.98, "charge": 0.46, "angle_from_the_leaving_atom": 114}, {"atoms": "Si2–F5", "group": "F", "length_ang": 2.499, "bond_order": 0.08, "charge": -0.76, "hydrogen_bonds_accepted": 0, "angle_from_the_leaving_atom": 73}, {"atoms": "Si2–H9", "group": "H", "length_ang": 1.493, "bond_order": 0.89, "charge": -0.12, "angle_from_the_leaving_atom": 76}, {"atoms": "Si2–H16", "group": "H", "length_ang": 1.705, "bond_order": 0.39, "charge": 0.1, "angle_from_the_leaving_atom": 40}], "other_changing_bonds": [{"atoms": "Si4–H16", "length_ang": 1.707, "bond_order": 0.42}, {"atoms": "F5–H16", "length_ang": 1.434, "bond_order": 0.14}]}, {"point": "the products' complex", "molecules": "Si₃H₇F + SiH₄", "free_energy_at_25_C_kJ_per_mol": {"ωB97M-V": -67.6, "PBE0-D3(BJ)": -44.3, "r²SCAN-D4": -59.3, "LC-ωPBE-D3(BJ)": -53.1, "CCSD(T)": -58.8, "ωB97M-V in C-PCM": -66.1}, "energy_without_thermal_terms_by_ωB97M-V_kJ_per_mol": -95.4, "centre": "Si2", "centre's_charge": 0.72, "centre's_neighbours": [{"atoms": "Si2–Si4", "group": "SiH₄, which leaves", "length_ang": 4.142, "bond_order": 0, "charge": 0.57}, {"atoms": "Si2–Si1", "group": "SiH₃", "length_ang": 2.352, "bond_order": 0.97, "charge": 0.37}, {"atoms": "Si2–Si3", "group": "SiH₃", "length_ang": 2.353, "bond_order": 0.97, "charge": 0.37}, {"atoms": "Si2–F5", "group": "F", "length_ang": 1.648, "bond_order": 0.59, "charge": -0.59, "hydrogen_bonds_accepted": 0}, {"atoms": "Si2–H9", "group": "H", "length_ang": 1.487, "bond_order": 0.93, "charge": -0.14}]}], "barrier": {"at_25_C_kJ_per_mol": {"ωB97M-V": 187.6, "PBE0-D3(BJ)": 190.3, "r²SCAN-D4": 176.2, "LC-ωPBE-D3(BJ)": 192.4, "CCSD(T)": 202.8, "ωB97M-V in C-PCM": 191.3}, "range_over_the_methods_kJ_per_mol": 26.6, "that_range_as_percent_of_ωB97M-V's_barrier": 14, "by_ωB97M-V_it_runs": "from the separate reactants to saddle 1", "its_parts_by_ωB97M-V_kJ_per_mol": {"energy_in_a_vacuum": 178.2, "the_continuum": -17.9, "zero_point_energy": -2.7, "thermal_enthalpy": -1.8, "minus_T_times_entropy": 31.8}, "the_same_rise_by_the_structures'_B3LYP-D4_kJ_per_mol": 183.1}, "rates": [{"celsius": 25, "barrier_by_ωB97M-V_kJ_per_mol": 187.6, "log10_of_the_rate_per_second_with_1_mol_per_L_of_etchant": {"ωB97M-V": -20.1, "PBE0-D3(BJ)": -20.5, "r²SCAN-D4": -18.1, "LC-ωPBE-D3(BJ)": -20.9, "CCSD(T)": -22.7, "ωB97M-V in C-PCM": -20.7}, "log10_of_the_dilute_rate_constant_from_the_separate_reactants_by_ωB97M-V_L_per_mol_s": -20.1}, {"celsius": 80, "barrier_by_ωB97M-V_kJ_per_mol": 193.5, "log10_of_the_rate_per_second_with_1_mol_per_L_of_etchant": {"ωB97M-V": -15.8, "PBE0-D3(BJ)": -16.1, "r²SCAN-D4": -14.1, "LC-ωPBE-D3(BJ)": -16.4, "CCSD(T)": -18.0, "ωB97M-V in C-PCM": -16.3}}], "net_reaction": {"about": "That bond's reaction with the neutral reagent, between separate molecules in the continuum with no explicit water, each at 1 mol/L but for water, which is pure. Against eight measured equilibria, ωB97M-V's net reactions are 28 kJ/mol (109%) too favourable for the four in which HF replaces a borate's OH, and 6 (47%) off on average for the rest. Against the NBS tables (Wagman et al., J. Phys. Chem. Ref. Data 11, Suppl. 2, 1982), ωB97M-V in SMD hydrates a lone HF 14 kJ/mol (43%) too weakly, and a water 4 kJ/mol (16%) too strongly, which by itself makes the side with HF too high.", "smiles": "F + [SiH3][SiH]([SiH3])[SiH3] >> F[SiH]([SiH3])[SiH3] + [SiH4]", "free_energy_at_25_C_kJ_per_mol": {"ωB97M-V": -92.4, "PBE0-D3(BJ)": -68.5, "r²SCAN-D4": -85.0, "LC-ωPBE-D3(BJ)": -76.4, "CCSD(T)": -84.6, "ωB97M-V in C-PCM": -93.7}, "energy_without_thermal_terms_by_ωB97M-V_kJ_per_mol": -83.6}, "starts_in_the_search": 14520, "series": ["Si–SiH₃, with H or SiH₃ on the centre, in which what changes is the number of SiH₃ groups on the centre", "SiH–SiH₃, with SiH₃ or GeH₃ on the centre, in which what changes is the number of GeH₃ groups on the centre", "MH with three M′H₃ groups, one of which leaves, in which what changes is the elements M and M′", "SiH–SiH₃, with SiH₃ or OSiH₃ on the centre, in which what changes is the number of OSiH₃ groups on the centre", "SiH(SiH₃)₂–SiH₃ with each etchant"], "structures_ang": {"the separate cluster": ["Si -0.854 -2.035 -0.219", "Si -0.554 0.232 0.304", "Si -0.176 1.452 -1.663", "Si 1.281 0.477 1.745", "H 0.366 -2.557 -0.890", "H -1.093 -2.835 1.012", "H -2.010 -2.222 -1.136", "H -1.780 0.748 0.977", "H 1.048 0.942 -2.337", "H 0.017 2.896 -1.365", "H -1.322 1.314 -2.602", "H 1.491 1.907 2.096", "H 1.077 -0.292 3.001", "H 2.510 -0.028 1.078"], "the reactants' complex": ["Si -0.998 -1.297 -1.520", "Si -0.866 -0.375 0.634", "Si -0.923 1.963 0.458", "Si 1.169 -1.010 1.614", "F 2.656 1.078 -1.929", "H -2.267 -0.910 -2.192", "H 0.139 -0.786 -2.331", "H -0.918 -2.781 -1.476", "H -2.005 -0.858 1.466", "H -2.177 2.429 -0.191", "H -0.806 2.612 1.790", "H 0.230 2.395 -0.379", "H 2.287 -0.499 0.776", "H 1.306 -0.441 2.981", "H 1.284 -2.490 1.703", "H 1.889 0.969 -1.403"], "saddle 1": ["Si 0.388 -1.720 1.643", "Si 0.417 -0.340 -0.248", "Si -1.023 -0.744 -2.050", "Si 0.714 2.214 0.311", "F -1.730 0.431 0.772", "H 1.535 -2.663 1.587", "H 0.504 -0.873 2.855", "H -0.883 -2.481 1.665", "H 1.809 -0.043 -0.701", "H -1.564 0.551 -2.530", "H -0.272 -1.404 -3.149", "H -2.124 -1.627 -1.597", "H 1.039 2.596 -1.077", "H 1.901 2.005 1.163", "H -0.265 3.133 0.930", "H -0.446 0.966 0.426"], "the products' complex": ["Si 1.851 -1.604 0.743", "Si 1.091 0.618 0.890", "Si -1.094 0.816 1.741", "Si -1.274 0.227 -2.489", "F 1.130 1.282 -0.618", "H 2.012 -2.127 2.125", "H 0.870 -2.446 0.014", "H 3.160 -1.659 0.042", "H 2.033 1.434 1.701", "H -1.048 0.477 3.188", "H -2.016 -0.120 1.052", "H -1.593 2.206 1.578", "H -2.421 -0.277 -3.286", "H -0.745 -0.875 -1.651", "H -1.738 1.336 -1.620", "H -0.218 0.713 -3.409"]}, "run_times": ["search by a learned potential (OrbMol-v2) plus a model of solvation, 3 runs (11 to 16 atoms): 21 to 1,156 s each on 16 vCPUs (AMD EPYC).", "convergence of saddles, with the descents to their ends, by B3LYP-D4 in C-PCM water, in PySCF (16 atoms): 378 s on 4 vCPUs (Intel Xeon).", "relaxation of the lowest candidates by B3LYP-D4 in C-PCM water, in PySCF, 6 runs (2 to 16 atoms): 12 to 252 s each on 4 vCPUs (AMD EPYC, Intel Xeon).", "vibrations by B3LYP-D4 in C-PCM water, in PySCF, 4 runs (14 to 16 atoms): 98 to 124 s each on 16 vCPUs (AMD EPYC).", "search by a learned potential (OrbMol-v2) plus a model of solvation, 2 runs (2 to 5 atoms): 11 to 16 s each on 4 vCPUs (AMD EPYC).", "vibrations by B3LYP-D4 in C-PCM water, in PySCF, 3 runs (2 to 11 atoms): 7 to 182 s each on 4 vCPUs (AMD EPYC).", "def2-TZVPD single points in PySCF, in four functionals in SMD water, and in ωB97M-V also in C-PCM and a vacuum, 7 runs (2 to 16 atoms): 11 to 173 s each on 4 vCPUs (AMD EPYC, Intel Xeon)."]}